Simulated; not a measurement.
{"formula": "PtIn6Si2O9", "space_group": "Fm-3m", "property": "band gap", "method": {"name": "HSE06, without phonons or spin–orbit coupling, but for the values that name the coupling", "program": "dft", "known_error": "We have no test on such crystals, and in our tests on nine compounds of Pd, Pt or Ir without moments, none an oxide, fluoride or chloride, HSE06 missed the measured gap by 0.3 eV on average, either way."}, "notes": ["If this gap lies between the filled and the empty d levels of Pt, excitations within that shell can absorb light far below it.", "HSE06's band edges were sought on its k-mesh, at points where the ground state's bands lie at or near their edges, and where its own levels pointed to a narrower gap. So a place that symmetry doesn't fix is usually taken from those bands, and is only rough.", "The change that spin–orbit coupling makes to the gap is from HSE06 made self-consistent with it.", "Coordinates of k are in the reciprocal axes of the conventional cell."], "structure": {"cell": {"a": 9.959}, "sites": [["Pt", "4a", 0, 0, 0], ["In", "24e", 0.2607, 0, 0], ["Si", "8c", 0.25, 0.25, 0.25], ["O", "4b", 0.5, 0.5, 0.5], ["O", "32f", 0.3451, 0.3451, 0.3451]], "relaxed_in": "r²SCAN", "starting_structure": "a guess, made by putting other elements into another crystal's structure, and relaxing or resizing it with learned potentials"}, "values": {"band_gap_eV": 2.7, "gap_type": "indirect", "valence_top_at": "near k = (0.67, 0.67, 0)", "conduction_bottom_at": "X", "least_direct_gap_eV": 2.75, "least_direct_gap_at": "X", "band_gap_with_spin_orbit_eV": 2.65, "gap_type_with_spin_orbit": "indirect, but nearly direct", "least_direct_gap_with_spin_orbit_eV": 2.67}, "ground_state": {"method": "r²SCAN", "program": "dft", "energy_above_hull_meV_per_atom": 0, "band_gap_eV": 2.21, "band_gap_with_spin_orbit_eV": 2.16, "magnetic_order": "none"}, "notes_on_the_results": {"notes": ["At their nearest, the two edges' k-points lie 0.30 Å⁻¹ apart."]}, "run_times": {"this_property": ["HSE06 single point with band energies, 2 runs (18 atoms): 15 s (16 k-points, bands at 2 k-points) and 35 s (4×4×4 k-mesh, bands at 1 k-point) on 16 vCPUs (AMD EPYC).", "HSE06+SOC single point with band energies (18 atoms, 16 k-points, bands at 2 k-points): 2.0 min on 16 vCPUs (AMD EPYC).", "Together these used 46 vCPU-minutes."]}}